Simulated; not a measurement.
{"formula": "SrSiO3", "space_group": "R-3c", "property": "orbital make-up of the electronic states", "method": {"name": "r²SCAN, with Löwdin's projections of the states", "program": "our DFT code", "known_error": "In our tests on 61 crystals, our DFT code and VASP agreed within 0.05 eV on a centre and 1 point on a share nine times in ten, but another choice of orbitals often changes a share by 10 to 60% of itself, and typically moves a centre by 0.1 eV, or by 0.3 for an early metal's d and 0.7 for a metal's p."}, "notes": ["Our DFT code projects the states on free atoms' orbitals, made orthogonal by Löwdin's method, and our own script averages over energy, so counts and shares are approximate.", "A shell's centre is the mean energy of the middle 80% of its filled states, over all its element's atoms, and its marks are the means around their 10% and 90% points. Its count includes its share of the bonds, so a formally empty shell has one too.", "What a shell has below the lowest energy that is counted, as in the 2s bands of N, O and F, is left out, so its count can be short.", "Energies are from the valence-band top, and states are counted down to −12 eV. A shell may have gaps between its marks, so its centre is a mean and needn't be a level. Weight in a distant band can pull a mark far out, and the centre too.", "The shares of the highest filled and the lowest empty state are means over any states that are degenerate with them. Those within 0.3 eV can differ, since a flatter band nearby can outweigh that state.", "The empty d shell of Sr is projected on for the shares, and not for the counts.", "The d shell of Sr is wide enough to take in part of the neighbours' states, so its weight in the filled states can be too high.", "The remaining notes are on the crystal's structure and ground state.", "The gap in r²SCAN is typically 20 to 30% too narrow, by our tests."], "caution": "Some of these results are doubtful; see the notes after them.", "values": {"filled_shells": {"Si 3p": {"electrons_per_atom": 0.9, "centre_eV": -3.65, "lower_mark_eV": -6.4, "upper_mark_eV": -1.3}, "O 2p": {"electrons_per_atom": 5.2, "centre_eV": -1.94, "lower_mark_eV": -5.1, "upper_mark_eV": -0.3}}, "shares_within_0.3_eV_of_the_valence_band_top_percent": {"O 2p": 96, "Sr 4d": 2, "the rest": 2}, "shares_within_0.3_eV_of_the_conduction_band_bottom_percent": {"Sr 4d": 10, "O 2p": 4, "Si 3p": 1, "the rest": 84}, "shares_of_the_highest_filled_state_percent": {"O 2p": 96, "Sr 4d": 2, "the rest": 2}, "shares_of_the_lowest_empty_state_percent": {"Sr 4d": 9, "O 2p": 2, "Si 3p": 1, "the rest": 88}}, "structure": {"cell": {"a": 7.027, "c": 31.053}, "sites": [["Sr", "6b", 0, 0, 0], ["Sr", "12c", 0, 0, 0.1614], ["Si", "18e", 0.253, 0, 0.25], ["O", "18e", 0.7871, 0, 0.25], ["O", "36f", 0.002, 0.3643, 0.2951]], "relaxed_in": "r²SCAN", "starting_structure": "a calculated one from the Open Quantum Materials Database"}, "ground_state": {"method": "r²SCAN", "program": "our DFT code", "energy_above_hull_meV_per_atom": 83, "magnetic_order": "none"}, "notes_on_the_results": {"notes": ["The rest of the states lies in shells that aren't named, such as most elements' outer s, or in no orbital, as between the atoms. At the conduction-band bottom it is so large that the named shells are a poor description. Most metals' empty p shells aren't projected on, so their neighbours' counts and shares take in part of that weight.", "The remaining notes are on the crystal's structure and ground state.", "The crystal's relaxation began in space group C2/c with 30 atoms in the primitive cell, and ended within 0.03 Å of the higher symmetry of space group R-3c.", "The crystal lies 83 meV per atom above another structure of this formula, a measured one (COD 2006166) in space group C2/c."]}, "run_times": {"this_property": ["Our DFT code, r²SCAN single point with density of states, 2 runs (30 atoms, 75 k-points, 600-point k-mesh for the density of states): 66 to 89 s each on 16 vCPUs (AMD EPYC).", "Of these, the runs added for the analysis of the shells (methods run: r²SCAN) used 24 vCPU-minutes.", "Of these, the runs added for the analysis of the band edges (methods run: r²SCAN) used 18 vCPU-minutes.", "A calculation may also rest on runs that weren't added for it."]}}